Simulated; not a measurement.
{"formula": "Sc4MoSi3", "space_group": "I4/mcm", "property": "electric field gradients and quadrupole couplings", "method": {"name": "r²SCAN", "program": "dft", "known_error": "In our tests on 74 crystals, 83 quadrupole couplings of various elements lay typically 10% from the measured ones, and within 25% four times in five, though small ones can be far off."}, "notes": ["The gradients are for atoms at rest. Vzz is the tensor's principal value of largest size. A coupling is the size of eQVzz/h, for the isotope's tabulated quadrupole moment Q (Stone, IAEA, INDC(NDS)-0833, 2021). A site's number counts its element's sites in the structure's order."], "caution": "Some of these results are doubtful; see the notes after them.", "values": {"sites": {"Sc": {"Vzz_1e21_V_per_m2": -2.53, "asymmetry": 0.64, "Vzz_axis": "at right angles to c", "isotope": "45Sc", "quadrupole_coupling_size_MHz": 13.5, "highest_NQR_line_MHz": 2.76}, "Mo": {"Vzz_1e21_V_per_m2": -7.65, "asymmetry": 0.0, "isotope": "95Mo", "quadrupole_coupling_size_MHz": 4.07, "highest_NQR_line_MHz": 1.22}, "Si1": {"Vzz_1e21_V_per_m2": 4.44, "asymmetry": 0.0}, "Si2": {"Vzz_1e21_V_per_m2": -1.73, "asymmetry": 0.86}}}, "structure": {"cell": {"a": 10.407, "c": 5.254}, "sites": [["Sc", "16k", 0.0814, 0.2207, 0], ["Mo", "4b", 0, 0.5, 0.25], ["Si", "4a", 0, 0, 0.25], ["Si", "8h", 0.1525, 0.6525, 0]], "relaxed_in": "r²SCAN", "starting_structure": "a guess, made by putting other elements into another crystal's structure, and relaxing or resizing it with learned potentials"}, "ground_state": {"method": "r²SCAN", "program": "dft", "energy_above_hull_meV_per_atom": 15, "magnetic_order": "none"}, "notes_on_the_results": {"notes": ["At Mo, Si1 and Si2, a coarser mesh of k-points may change the gradient by up to a quarter, or by 0.04 × 10²¹ V/m² where it is small.", "Where the asymmetry is near 1, Vzz's sign and axis say little."]}, "run_times": {"this_property": ["r²SCAN single point with electric field gradients (16 atoms, 648 k-points): 11 s on 16 vCPUs (AMD EPYC).", "r²SCAN single point with electric field gradients (16 atoms, 320 k-points): 20 s on 4 vCPUs (AMD EPYC).", "Together these used 4.3 vCPU-minutes."]}}